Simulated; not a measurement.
{"formula": "Pd8SnTe2", "space_group": "C2/m", "property": "plasma frequency and Fermi velocity", "method": {"name": "r²SCAN", "program": "The DFT code and BoltzTraP2 26.3.1", "known_error": "In our tests on 28 metals, its plasma frequencies missed the measured ones by 13% in the median and were mostly too high, most of all in the magnets Fe and FeSn, at 1.7 and 2.6 times the measured."}, "notes": ["BoltzTraP2 interpolated the bands from 2573 irreducible k-points. The sums over the Fermi surface are at 300 K, without spin–orbit coupling. The plasma frequency is Drude's, unscreened. All electrons are taken to have one mean free path λ, which isn't calculated. Correlations that make electrons heavier are left out."], "structure": {"cell": {"a": 15.283, "b": 4.114, "c": 6.348, "beta": 108.93}, "sites": [["Pd", "4i", 0.0852, 0, 0.4505], ["Pd", "4i", 0.1774, 0, 0.9321], ["Pd", "4i", 0.3604, 0, 0.7998], ["Pd", "4i", 0.4633, 0, 0.2556], ["Sn", "2a", 0, 0, 0], ["Te", "4i", 0.3069, 0, 0.3401]], "relaxed_in": "r²SCAN", "starting_structure": "a calculated one from the Alexandria database"}, "values": {"plasma_frequency_eV": 3.67, "rms_fermi_velocity_1e5_m_per_s": 4.98, "resistivity_times_mean_free_path_1e-16_ohm_m2": 19.8, "lowest_plasma_frequency_eV": 2.88, "highest_plasma_frequency_eV": 4.36, "resistivity_times_mean_free_path_along_best_axis_1e-16_ohm_m2": 14.8, "resistivity_times_mean_free_path_along_worst_axis_1e-16_ohm_m2": 28.2}, "ground_state": {"method": "r²SCAN", "program": "dft", "energy_above_hull_meV_per_atom": 15, "magnetic_order": "none"}, "notes_on_the_results": {"notes": ["The plasma frequency is 4.36 eV at 14° from the normal to the ab plane, 3.61 along b and 2.88 at 14° from a, with a root mean square of 3.67. On their own k-mesh, these sums have 0.36 states per eV and atom at the Fermi level.", "The resistivity times λ is 14.8 × 10⁻¹⁶ Ω m² at 14° from the normal to the ab plane, 20.6 along b and 28.2 at 14° from a, with a harmonic mean of 19.8."]}, "run_times": {"this_property": ["r²SCAN single point with band energies, 9 runs (11 atoms, 240 k-points): from 16 s (bands at 121 k-points) to 34 s (bands at 857 k-points) on 16 vCPUs (AMD EPYC), summing to 4.2 min.", "BoltzTraP2, band interpolation and Boltzmann transport, 4 runs (11 atoms, 5 bands): from 5 s (121 irreducible k-points) to 40 s (2,573 irreducible k-points) on 4 vCPUs (AMD EPYC), summing to 58 s.", "Together these used 70 vCPU-minutes."]}}